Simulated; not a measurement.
{"formula": "SrCr2O4", "space_group": "Pmmn", "property": "vacancy", "of": {"defect": "O vacancy", "site": ["O", "4e", 0.25, 0.5849, 0.1731], "charge": 0}, "method": {"name": "r²SCAN+U (U = 1 eV on Cr) supercell, relaxed in a fixed cell", "program": "dft", "known_error": ""}, "notes": ["It is in an antiferromagnetic supercell of 112 atoms that repeats every 11.8 Å.", "With a U, the energy of elemental O has a shift that is fitted to measured formation enthalpies.", "In the compound the chemical potential of O is at most its element's, and wherever it is lower, the vacancy costs less by as much.", "Only the neutral defect was calculated, though in a crystal with a gap a charged one may cost less.", "An element's sites are numbered in the order in which the structure lists them.", "The remaining notes are on the crystal's structure and ground state.", "In our tests on oxides, the gap in r²SCAN with a U missed measured ones by 0.5 eV on average, and was about as often too wide as too narrow.", "r²SCAN+U can choose the wrong magnetic order, or give one to a crystal that really has none."], "caution": "The crystal's structure or ground state is in some doubt; see the notes after the results.", "values": {"formation_energy_with_its_atom_put_in_its_element_eV": 5.57, "element_as": "O₂'s fitted energy", "change_of_net_moment_muB": 0.0}, "structure": {"origin_choice": 2, "cell": {"a": 5.88, "b": 11.648, "c": 5.133}, "sites": [["Sr", "2a", 0.25, 0.25, 0.1387], ["Sr", "2b", 0.25, 0.75, 0.4557], ["Cr", "4c", 0, 0, 0], ["Cr", "4e", 0.25, 0.0068, 0.5036], ["O", "4e", 0.25, 0.0915, 0.8346], ["O", "4e", 0.25, 0.5849, 0.1731], ["O", "8g", 0.003, 0.594, 0.6662]], "relaxed_in": "r²SCAN+U (U = 1 eV on Cr)", "starting_structure": "a measured one from the Crystallography Open Database"}, "ground_state": {"method": "r²SCAN+U", "program": "dft", "energy_above_hull_meV_per_atom": 0, "magnetic_order": "antiferromagnetic"}, "notes_on_the_results": {"notes": ["Of the sites that DFT relaxed, the cheapest is O2.", "Relaxing moves the nearest atoms: 3 Cr by 0.02 Å inwards on average.", "The crystal's gap in r²SCAN+U is 3.20 eV, and the vacancy leaves 2.0 electrons in it, about 0.6 eV above the valence band, and 1.0 empty states in it, about 2.6 eV above the valence band. Further empty levels lie down to about 0.2 eV under the conduction band.", "Taken as a simple anion's, the vacancy frees two electrons. A U can hold them on single atoms, so relaxations were started with them on chosen atoms, and with none chosen. In the lowest, they go partly to 1 Cr at 2.0 Å from the empty site. The moment within that atom's sphere is 2.6 μB, against 2.4 in the crystal. Every start ended in that state. Other placements may be lower.", "A learned potential (PET-OMat) gave DFT its first guesses, and found no other low minimum by pushing the atoms around this vacancy. Also relaxed: O1, at the same energy (its largest move is O's 0.06 Å and its highest filled level lies about 0.6 eV above the valence band); O3, 0.19 eV higher (its largest move is Sr's 0.07 Å and its highest filled level lies about 0.4 eV above the valence band); another O3, 0.28 eV higher (its largest move is Sr's 0.07 Å and its highest filled level lies about 0.5 eV above the valence band).", "The remaining notes are on the crystal's structure and ground state.", "In its magnetic order, a distortion shifts atoms by up to 0.04 Å, which is averaged out in the structure that is given."]}, "run_times": {"this_property": ["The learned potential PET-OMat, relaxations of a supercell with a vacancy (111 atoms, 4 defect positions): 70 s on 16 vCPUs (AMD EPYC).", "r²SCAN+U relaxation in a fixed cell, 13 runs (4 k-points, spin-polarised): from 46 s to 3.3 min (both of those: 111 atoms, 5 steps) on 16 vCPUs, summing to 26 min.", "r²SCAN+U single point (28 atoms, 16 k-points, spin-polarised): 55 s on 4 vCPUs (Intel Xeon).", "r²SCAN+U single point, 3 runs (spin-polarised): from 70 s (28 atoms, 108 k-points) to 8.2 min (111 atoms, 3×3×3 k-mesh) on 16 vCPUs, summing to 13 min.", "Together these used 11 vCPU-hours.", "Its runs, timed or not, include those on the perfect crystal, but not any shared ones behind its element's energy."]}}